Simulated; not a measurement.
{"formula": "Zn2TiO4", "space_group": "Imma", "property": "Seebeck coefficient against doping and temperature", "of": {"carriers": "holes"}, "method": {"name": "Boltzmann equation at a constant relaxation time, on HSE06's bands with spin–orbit coupling, as our own script fitted them to its levels and r²SCAN's", "program": "The DFT code and BoltzTraP2 26.3.1", "known_error": "In our only tests with gaps over 1 eV in r²SCAN, on three oxides and TiCoSb, whose gaps reach 2.2 eV, it fell short of all 14 measured coefficients, typically by a third."}, "notes": ["BoltzTraP2 interpolated the bands from 132 k-points that symmetry leaves distinct, and misses further points near the edges by about 1 meV.", "Each mass is that of one parabolic band with as many holes and the same conductivity or Seebeck coefficient.", "The values without an axis are for grains of all orientations side by side.", "While one sign of carrier conducts, the coefficient depends on how the relaxation time changes with energy, and not on its length. The second set of values has scattering in proportion to the density of states, which in doped crystals missed measurements by more, nearly always falling short, and sometimes had the wrong sign.", "Doping only moves the Fermi level in the static crystal's bands, which is crude at 10²¹ per cm³. Phonon drag and polarons are left out, and whether the crystal can be so doped or so heated isn't calculated.", "The remaining notes are on the crystal's structure and ground state.", "The gap in r²SCAN is typically 20 to 30% too narrow, by our tests."], "caution": "Some of these results are doubtful; see the notes after them.", "values": {"net_doping_per_cm3": [1e+18, 1e+19, 1e+20, 1e+21], "seebeck_coefficient_microvolt_per_K": {"300 K": [558, 361, 175, 57], "600 K": [660, 463, 270, 122], "900 K": [734, 536, 341, 173]}, "seebeck_coefficient_with_scattering_by_density_of_states_microvolt_per_K": {"300 K": [501, 305, 126, 2], "600 K": [589, 391, 198, 37], "900 K": [646, 448, 253, 79]}, "seebeck_coefficient_by_axis_microvolt_per_K": {"a": {"300 K": [558, 361, 176, 53], "600 K": [654, 456, 263, 105], "900 K": [715, 517, 322, 146]}, "b": {"300 K": [556, 359, 175, 93], "600 K": [698, 501, 313, 190], "900 K": [804, 606, 412, 241]}, "c": {"300 K": [558, 361, 175, 52], "600 K": [657, 460, 267, 118], "900 K": [732, 534, 340, 174]}}, "conductivity_over_relaxation_time_1e18_per_ohm_m_s": {"300 K": [0.02, 0.2, 1.9, 14], "600 K": [0.017, 0.17, 1.6, 13], "900 K": [0.014, 0.14, 1.4, 12]}, "conductivity_over_relaxation_time_by_axis_1e18_per_ohm_m_s": {"a": {"300 K": [0.034, 0.34, 3.3, 24], "600 K": [0.029, 0.29, 2.8, 21], "900 K": [0.022, 0.22, 2.2, 18]}, "b": {"300 K": [0.0063, 0.063, 0.6, 5.1], "600 K": [0.0059, 0.059, 0.58, 6.1], "900 K": [0.0064, 0.064, 0.64, 6.8]}, "c": {"300 K": [0.018, 0.18, 1.8, 13], "600 K": [0.016, 0.15, 1.5, 12], "900 K": [0.013, 0.13, 1.2, 10]}}, "fermi_level_below_the_valence_band_top_eV": {"300 K": [-0.1, -0.04, 0.03, 0.18], "600 K": [-0.27, -0.15, -0.02, 0.15], "900 K": [-0.46, -0.28, -0.1, 0.11]}, "conductivity_mass_in_electron_masses": {"300 K": [1.4, 1.4, 1.5, 2.0], "600 K": [1.7, 1.7, 1.7, 2.2], "900 K": [2.0, 2.0, 2.1, 2.4]}, "seebeck_mass_in_electron_masses": {"300 K": [1.6, 1.7, 1.7, 1.9], "600 K": [1.8, 1.8, 1.9, 2.3], "900 K": [2.1, 2.2, 2.2, 2.5]}, "highest_power_factor_over_relaxation_time_1e10_W_per_m_K2_s": {"300 K": 6.1, "600 K": 19, "900 K": 35}, "doping_at_that_power_factor_per_cm3": {"300 K": 2e+20, "600 K": 1e+21, "900 K": 1e+21}, "seebeck_coefficient_at_that_power_factor_microvolt_per_K": {"300 K": 138, "600 K": 122, "900 K": 173}, "gap_of_these_bands_eV": 3.16}, "structure": {"cell": {"a": 5.883, "b": 5.96, "c": 8.612}, "sites": [["Zn", "4c", 0.25, 0.25, 0.25], ["Zn", "4e", 0, 0.25, 0.6388], ["Ti", "4a", 0, 0, 0], ["O", "8h", 0, 0.0131, 0.2255], ["O", "8i", 0.2246, 0.25, 0.997]], "relaxed_in": "r²SCAN", "starting_structure": "a calculated one from the Materials Project"}, "ground_state": {"method": "r²SCAN", "program": "dft", "energy_above_hull_meV_per_atom": 31, "magnetic_order": "none"}, "notes_on_the_results": {"notes": ["The bands are r²SCAN's, corrected by a fit to HSE06's own levels at 38 k-points. Near the edges the fit misses a point that is left out of it by about 3 meV, on average.", "The bands have a gap of 3.16 eV, against a gap of 1.86 eV in r²SCAN with spin–orbit coupling.", "Within 0.3 eV of their top, the valence bands have maxima at the zone-boundary point k = (0, 0, 1) (one valley) and at the zone-boundary point k = (0, 0, 1) (one valley, 0.21 eV lower). Here k is in the reciprocal axes of the conventional cell. Valleys with a barrier of under 15 meV between them count as one.", "The highest power factor is sought among the dopings of 10¹⁷ to 10²¹ per cm³ that give the coefficient the carriers' own sign, and leave the Fermi level within 0.5 eV of the gap. At 600 and 900 K it is still rising at one of those limits.", "The remaining notes are on the crystal's structure and ground state.", "Another structure of this formula, a measured one (COD 1544334) in space group P4_322, lies 19 meV per atom below the crystal."]}, "run_times": {"this_property": ["r²SCAN+SOC single point with band energies, 5 runs (14 atoms, 72 k-points): from 7 s (bands at 8 k-points) to 17 s (bands at 63 k-points) on 16 vCPUs (AMD EPYC), summing to 64 s.", "Gaussian-process model of a hybrid's correction to the bands, 3 runs: 1 to 2 s each on 4 vCPUs (Intel Xeon), summing to 4 s.", "HSE06+SOC single point with band energies, 2 runs (14 atoms, 3×3×3 k-mesh, light settings): 58 s (bands at 12 k-points) and 72 s (bands at 18 k-points) on 16 vCPUs (AMD EPYC).", "BoltzTraP2, band interpolation and Boltzmann transport (14 atoms, 11 bands, 132 irreducible k-points): 6 s on 4 vCPUs (Intel Xeon).", "BoltzTraP2, band interpolation and search for valleys (14 atoms, 11 bands, 132 irreducible k-points): 2 s on 4 vCPUs (Intel Xeon).", "Together these used 53 vCPU-minutes."]}}